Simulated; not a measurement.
{"formula": "C12H5Cl2F4Hg2NO2", "space_group": "P2_1", "property": "orbital make-up of the electronic states", "method": {"name": "r²SCAN+rVV10, with Löwdin's projections of the states", "program": "our DFT code", "known_error": "In our tests on 61 crystals, our DFT code and VASP agreed within 0.05 eV on a centre and 1 point on a share nine times in ten, but another choice of orbitals often changes a share by 10 to 60% of itself, and typically moves a centre by 0.1 eV, or by 0.3 for an early metal's d and 0.7 for a metal's p."}, "notes": ["Our DFT code projects the states on free atoms' orbitals, made orthogonal by Löwdin's method, and our own script averages over energy, so counts and shares are approximate.", "A shell's centre is the mean energy of the middle 80% of its filled states, over all its element's atoms, and its marks are the means around their 10% and 90% points. Its count includes its share of the bonds, so a formally empty shell has one too.", "What a shell has below the lowest energy that is counted, as in the 2s bands of N, O and F, is left out, so its count can be short.", "Energies are from the valence-band top, and states are counted down to −12 eV, or −17 for Hg 5d. A shell may have gaps between its marks, so its centre is a mean and needn't be a level. Weight in a distant band can pull a mark far out, and the centre too.", "The shares of the highest filled and the lowest empty state are means over any states that are degenerate with them. Those within 0.3 eV can differ, since a flatter band nearby can outweigh that state.", "The rest of the states lies in shells that aren't named, such as most elements' outer s, or in no orbital, as between the atoms. Most metals' empty p shells aren't projected on, so their neighbours' counts and shares take in part of that weight.", "These states are calculated without spin–orbit coupling, which would split Hg 5d.", "The remaining notes are on the crystal's structure and ground state.", "In a crystal of molecules, the gap in r²SCAN+rVV10 was typically 35 to 45% narrower than by G₀W₀ in our tests."], "values": {"filled_shells": {"N 2p": {"electrons_per_atom": 1.9, "centre_eV": -7.55, "lower_mark_eV": -8.5, "upper_mark_eV": -6.0}, "H 1s": {"electrons_per_atom": 0.7, "centre_eV": -5.35, "lower_mark_eV": -9.3, "upper_mark_eV": -2.8}, "Hg 5d": {"electrons_per_atom": 9.8, "centre_eV": -5.37, "lower_mark_eV": -6.6, "upper_mark_eV": -4.2}, "C 2p": {"electrons_per_atom": 2.7, "centre_eV": -4.54, "lower_mark_eV": -9.4, "upper_mark_eV": -0.5}, "O 2p": {"electrons_per_atom": 4.4, "centre_eV": -3.23, "lower_mark_eV": -8.0, "upper_mark_eV": -0.8}, "Cl 3p": {"electrons_per_atom": 5.6, "centre_eV": -1.64, "lower_mark_eV": -4.3, "upper_mark_eV": -0.6}, "F 2p": {"electrons_per_atom": 5.2, "centre_eV": -5.85, "lower_mark_eV": -9.0, "upper_mark_eV": -3.0}}, "shares_within_0.3_eV_of_the_valence_band_top_percent": {"C 2p": 75, "F 2p": 14, "Cl 3p": 5, "Hg 5d": 2, "O 2p": 1, "the rest": 2}, "shares_within_0.3_eV_of_the_conduction_band_bottom_percent": {"O 2p": 42, "C 2p": 28, "N 2p": 26, "Cl 3p": 1, "the rest": 3}, "shares_of_the_highest_filled_state_percent": {"C 2p": 73, "F 2p": 17, "O 2p": 3, "Cl 3p": 3, "Hg 5d": 1, "the rest": 1}, "shares_of_the_lowest_empty_state_percent": {"O 2p": 41, "C 2p": 29, "N 2p": 25, "Cl 3p": 1, "the rest": 4}}, "structure": {"cell": {"a": 6.916, "b": 7.043, "c": 15.076, "beta": 99.42}, "sites": [["N", "2a", 0.1571, 0.0044, 0.2881], ["H", "2a", 0.1015, 0.9382, 0.1114], ["H", "2a", 0.1417, 0.1751, -0.0073], ["H", "2a", 0.229, 0.5074, 0.0355], ["H", "2a", 0.2451, 0.3664, 0.3135], ["H", "2a", 0.2787, 0.6051, 0.1958], ["Hg", "2a", 0.1548, 0.1196, 0.6297], ["Hg", "2a", 0.3577, 0.6771, 0.5645], ["C", "2a", 0.1396, 0.0845, 0.1282], ["C", "2a", 0.1614, 0.2177, 0.0626], ["C", "2a", 0.1721, 0.1426, 0.2175], ["C", "2a", 0.2115, 0.4045, 0.0869], ["C", "2a", 0.2225, 0.3277, 0.2431], ["C", "2a", 0.2413, 0.4596, 0.1768], ["C", "2a", 0.2452, 0.9389, 0.8118], ["C", "2a", 0.246, 0.9078, 0.7213], ["C", "2a", 0.2976, 0.7976, 0.8753], ["C", "2a", 0.3081, 0.7315, 0.6935], ["C", "2a", 0.352, 0.6209, 0.8475], ["C", "2a", 0.3583, 0.5914, 0.7572], ["O", "2a", 0.0723, 0.8535, 0.2658], ["O", "2a", 0.2296, 0.0449, 0.3652], ["Cl", "2a", 0.0627, 0.3435, 0.5161], ["Cl", "2a", 0.4322, 0.62, 0.4213], ["F", "2a", 0.1944, 0.1083, 0.8417], ["F", "2a", 0.2967, 0.8295, 0.9625], ["F", "2a", 0.4014, 0.4833, 0.9076], ["F", "2a", 0.4227, 0.4203, 0.734]], "relaxed_in": "r²SCAN+rVV10", "starting_structure": "a measured one from the Crystallography Open Database"}, "ground_state": {"method": "r²SCAN+rVV10", "program": "our DFT code", "energy_above_hull_meV_per_atom": 435, "magnetic_order": "none"}, "run_times": {"this_property": ["Our DFT code, r²SCAN+rVV10 single point with density of states (56 atoms, 48 k-points, 256-point k-mesh for the density of states): 13 min on 16 vCPUs (Intel Xeon)."]}}